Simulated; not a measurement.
{"formula": "La2Mo2O9", "space_group": "P1", "property": "electric field gradients and quadrupole couplings", "method": {"name": "r²SCAN", "program": "dft", "known_error": "In our tests on 74 crystals, 83 quadrupole couplings of various elements lay typically 10% from the measured ones, and within 25% four times in five, though small ones can be far off."}, "notes": ["The gradients are for atoms at rest. Vzz is the tensor's principal value of largest size. A coupling is the size of eQVzz/h, for the isotope's tabulated quadrupole moment Q (Stone, IAEA, INDC(NDS)-0833, 2021). A site's number counts its element's sites in the structure's order.", "The remaining notes are on the crystal's structure and ground state.", "In a wide-gap oxide of Ti, V, Nb, Ta, Mo or W, the gap in r²SCAN is typically 0 to 15% below the measured edge of absorption, by our tests."], "caution": "Some of these results are doubtful; see the notes after them.", "structure": {"cell": {"a": 7.177, "b": 7.218, "c": 7.234, "alpha": 92.16, "beta": 91.44, "gamma": 90.25}, "sites": [["La", "1a", 0, 0, 0], ["La", "1a", 0.1788, 0.3116, 0.5004], ["La", "1a", 0.5089, 0.7889, 0.7454], ["La", "1a", 0.7367, 0.5184, 0.1749], ["Mo", "1a", 0.1838, 0.4555, 0.9768], ["Mo", "1a", 0.54, 0.9807, 0.1941], ["Mo", "1a", 0.6447, 0.3268, 0.638], ["Mo", "1a", 0.986, 0.8391, 0.5221], ["O", "1a", 0.0073, 0.9789, 0.3311], ["O", "1a", 0.0354, 0.6508, 0.0186], ["O", "1a", 0.057, 0.3222, 0.1623], ["O", "1a", 0.1034, 0.249, 0.8216], ["O", "1a", 0.1936, 0.8891, 0.6456], ["O", "1a", 0.2786, 0.5353, 0.7508], ["O", "1a", 0.3507, 0.9228, 0.0248], ["O", "1a", 0.3937, 0.1151, 0.3419], ["O", "1a", 0.3989, 0.4774, 0.0993], ["O", "1a", 0.5012, 0.1459, 0.7082], ["O", "1a", 0.5233, 0.4684, 0.4791], ["O", "1a", 0.6243, 0.8214, 0.3707], ["O", "1a", 0.6901, 0.8085, 0.0246], ["O", "1a", 0.6962, 0.1609, 0.1262], ["O", "1a", 0.7061, 0.4787, 0.8285], ["O", "1a", 0.8261, 0.9038, 0.697], ["O", "1a", 0.8424, 0.2508, 0.5217], ["O", "1a", 0.974, 0.6017, 0.4476]], "relaxed_in": "r²SCAN", "starting_structure": "a calculated one from the Alexandria database"}, "values": {"sites": {"La1": {"Vzz_1e21_V_per_m2": -12.1, "asymmetry": 0.57, "Vzz_axis": "at 12° to its shortest bond (to O)", "isotope": "139La", "quadrupole_coupling_size_MHz": 60.2, "highest_NQR_line_MHz": 12.5}, "La2": {"Vzz_1e21_V_per_m2": 18.0, "asymmetry": 0.81, "Vzz_axis": "at 76° to its shortest bond (to O)", "isotope": "139La", "quadrupole_coupling_size_MHz": 89.5, "highest_NQR_line_MHz": 17.8}, "La3": {"Vzz_1e21_V_per_m2": -16.4, "asymmetry": 0.25, "Vzz_axis": "at 45° to its shortest bond (to O)", "isotope": "139La", "quadrupole_coupling_size_MHz": 81.8, "highest_NQR_line_MHz": 17.4}, "La4": {"Vzz_1e21_V_per_m2": 4.62, "asymmetry": 0.84, "Vzz_axis": "at 78° to its shortest bond (to O)", "isotope": "139La", "quadrupole_coupling_size_MHz": 23.0, "highest_NQR_line_MHz": 4.56}, "Mo1": {"Vzz_1e21_V_per_m2": 9.44, "asymmetry": 0.88, "isotope": "95Mo", "quadrupole_coupling_size_MHz": 5.02, "highest_NQR_line_MHz": 1.35}, "Mo2": {"Vzz_1e21_V_per_m2": -10.1, "asymmetry": 0.76, "isotope": "95Mo", "quadrupole_coupling_size_MHz": 5.36, "highest_NQR_line_MHz": 1.47}, "Mo3": {"Vzz_1e21_V_per_m2": 6.91, "asymmetry": 0.73, "isotope": "95Mo", "quadrupole_coupling_size_MHz": 3.68, "highest_NQR_line_MHz": 1.02}, "Mo4": {"Vzz_1e21_V_per_m2": 12.3, "asymmetry": 0.47, "isotope": "95Mo", "quadrupole_coupling_size_MHz": 6.54, "highest_NQR_line_MHz": 1.89}, "O1": {"Vzz_1e21_V_per_m2": 2.25, "asymmetry": 0.86, "isotope": "17O", "quadrupole_coupling_size_MHz": 1.39, "highest_NQR_line_MHz": 0.377}, "O2": {"Vzz_1e21_V_per_m2": 3.19, "asymmetry": 0.75, "isotope": "17O", "quadrupole_coupling_size_MHz": 1.97, "highest_NQR_line_MHz": 0.544}, "O3": {"Vzz_1e21_V_per_m2": -2.73, "asymmetry": 0.38, "isotope": "17O", "quadrupole_coupling_size_MHz": 1.69, "highest_NQR_line_MHz": 0.493}, "O4": {"Vzz_1e21_V_per_m2": 4.5, "asymmetry": 0.41, "isotope": "17O", "quadrupole_coupling_size_MHz": 2.78, "highest_NQR_line_MHz": 0.809}, "O5": {"Vzz_1e21_V_per_m2": -1.35, "asymmetry": 0.89, "isotope": "17O", "quadrupole_coupling_size_MHz": 0.836, "highest_NQR_line_MHz": 0.225}, "O6": {"Vzz_1e21_V_per_m2": -1.4, "asymmetry": 0.96, "isotope": "17O", "quadrupole_coupling_size_MHz": 0.867, "highest_NQR_line_MHz": 0.231}, "O7": {"Vzz_1e21_V_per_m2": 4.05, "asymmetry": 0.45, "isotope": "17O", "quadrupole_coupling_size_MHz": 2.51, "highest_NQR_line_MHz": 0.725}, "O8": {"Vzz_1e21_V_per_m2": -1.64, "asymmetry": 0.73, "isotope": "17O", "quadrupole_coupling_size_MHz": 1.02, "highest_NQR_line_MHz": 0.281}, "O9": {"Vzz_1e21_V_per_m2": 2.57, "asymmetry": 0.96, "isotope": "17O", "quadrupole_coupling_size_MHz": 1.59, "highest_NQR_line_MHz": 0.424}, "O10": {"Vzz_1e21_V_per_m2": -2.31, "asymmetry": 0.34, "isotope": "17O", "quadrupole_coupling_size_MHz": 1.43, "highest_NQR_line_MHz": 0.419}, "O11": {"Vzz_1e21_V_per_m2": 1.8, "asymmetry": 0.62, "isotope": "17O", "quadrupole_coupling_size_MHz": 1.11, "highest_NQR_line_MHz": 0.314}, "O12": {"Vzz_1e21_V_per_m2": 3.86, "asymmetry": 0.26, "isotope": "17O", "quadrupole_coupling_size_MHz": 2.39, "highest_NQR_line_MHz": 0.707}, "O13": {"Vzz_1e21_V_per_m2": -1.0, "asymmetry": 0.68, "isotope": "17O", "quadrupole_coupling_size_MHz": 0.62, "highest_NQR_line_MHz": 0.173}, "O14": {"Vzz_1e21_V_per_m2": 3.42, "asymmetry": 0.22, "isotope": "17O", "quadrupole_coupling_size_MHz": 2.12, "highest_NQR_line_MHz": 0.63}, "O15": {"Vzz_1e21_V_per_m2": -2.49, "asymmetry": 0.47, "isotope": "17O", "quadrupole_coupling_size_MHz": 1.54, "highest_NQR_line_MHz": 0.444}, "O16": {"Vzz_1e21_V_per_m2": 2.64, "asymmetry": 0.46, "isotope": "17O", "quadrupole_coupling_size_MHz": 1.64, "highest_NQR_line_MHz": 0.473}, "O17": {"Vzz_1e21_V_per_m2": 1.92, "asymmetry": 0.88, "isotope": "17O", "quadrupole_coupling_size_MHz": 1.19, "highest_NQR_line_MHz": 0.32}, "O18": {"Vzz_1e21_V_per_m2": -1.95, "asymmetry": 0.82, "isotope": "17O", "quadrupole_coupling_size_MHz": 1.21, "highest_NQR_line_MHz": 0.329}}}, "ground_state": {"method": "r²SCAN", "program": "dft", "energy_above_hull_meV_per_atom": 22, "magnetic_order": "none"}, "notes_on_the_results": {"notes": ["Where the asymmetry is near 1, Vzz's sign and axis say little.", "The remaining notes are on the crystal's structure and ground state.", "Another structure of this formula, one built by analogy in space group P-1, lies 22 meV per atom below the crystal."]}, "run_times": {"this_property": ["r²SCAN single point with electric field gradients (26 atoms, 108 k-points): 39 s on 16 vCPUs (AMD EPYC)."]}}